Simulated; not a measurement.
{"formula": "CsSnI3", "space_group": "Pnma", "property": "the band gap in LAK, TASK, mTASK or HLE17, semilocal stand-ins for a hybrid", "method": {"name": "a meta-GGA made for gaps, starting from the crystal as relaxed in r²SCAN+rVV10", "program": "VASP 6.6.1", "settings": {"functional": "mTASK"}, "run_in": "mTASK", "in_general": "Each meta-GGA is self-consistent on the ground state's structure and magnetic order, without spin–orbit coupling. Against measured gaps, our mean signed errors for s–p semiconductors and for insulators over 4.5 eV were: TASK +0.1 and −0.5 eV, mTASK +0.4 and +0.5, LAK −0.2 and −2.4, HLE17 −0.3 and −1.7, and r²SCAN −0.6 and −2.5. All were low for oxides with empty d shells, and TASK averaged −0.7 in oxides and fluorides. VASP gives the levels, and our own scripts find the band edges. Any check in GPAW calls Libxc through a wrapper of our own for LAK and HLE17, and makes some of its PAW files afresh.", "caveats": ["Two forms have this group. This is the black perovskite, and the yellow form is calculated apart."]}, "values": {"band_gap_in_mTASK_in_eV": 1.25, "excess_of_the_least_direct_gap_over_the_band_gap_in_mTASK_in_eV": 0}, "structure": {"cell": {"a": 8.816, "b": 12.326, "c": 8.381}, "sites": [["Cs", "4c", 0.07, 0.25, 0.526], ["Sn", "4a", 0, 0, 0], ["I", "4c", 0.0018, 0.25, 0.0623], ["I", "8d", 0.1992, 0.5311, 0.3055]], "relaxed_in": "r²SCAN+rVV10", "starting_structure": "a calculated one from the Materials Project"}, "notes_on_the_results": {"notes": ["Band gap in mTASK, by VASP, on the structure that r²SCAN+rVV10 gave: 1.25 eV, direct, at Γ.", "Band gap in r²SCAN+rVV10 itself, by our DFT code in the ground state: 0.81 eV, direct, at Γ."]}, "run_times": {"this_calculation": ["VASP, mTASK ground state and band-edge search (20 atoms, 24 k-points): 18 min on 16 vCPUs (Intel Xeon)."]}}